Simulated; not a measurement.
{"formula": "Sr2Ir4InGe3", "space_group": "P-4m2", "property": "relaxed structure and formation energy", "method": {"name": "r²SCAN", "program": "our DFT code", "known_error": "On alloys and other crystals with few anions or none in our tests, it missed measured formation enthalpies by 0.05 eV per atom and volumes by 1.5% on average. Its competing phases and elements may have used any of our builds. Put on one zero, their energies agreed within 0.13 meV per atom in nine of ten, but about one magnetic run in fifty ended in another state."}, "notes": ["A learned potential took the relaxation's first steps, and DFT finished it. No distortion of lower symmetry was looked for, except any that an order of spins or orbitals brings, so the crystal may be unstable against one.", "The values with spin–orbit coupling rest on a further run, with no atom moved. All the others leave it out. In our tests on six compounds, our DFT code and VASP differed by 0.01 eV per atom on average in the coupling's effect on the formation energy.", "The hull is built from a list of measured and predicted phases of these elements, in the same method. Most of those were relaxed by a learned potential and then loosely by DFT, which in a few left the potential's cell as it was.", "In our tests the cohesive energies of 22 transition metals missed by 0.4 eV per atom on average, and a compound carries its elements' errors in proportion.", "The states at the Fermi level are averaged over about 0.1 eV.", "A label such as Ir1 counts that element's sites, in the structure's order.", "The formation energy is relative to fcc Sr (ferromagnetic in r²SCAN, unlike the real metal; the moments lower that metal by about 8 meV per Sr atom), fcc Ir, tetragonal In and diamond Ge.", "Our list of phases has no other structure of this formula, so none was compared."], "structure": {"cell": {"a": 4.298, "c": 10.553}, "sites": [["Sr", "2g", 0, 0.5, 0.2438], ["Ir", "1a", 0, 0, 0], ["Ir", "1b", 0.5, 0.5, 0], ["Ir", "2g", 0, 0.5, 0.6423], ["In", "1c", 0.5, 0.5, 0.5], ["Ge", "1d", 0, 0, 0.5], ["Ge", "2g", 0, 0.5, 0.8784]], "relaxed_in": "r²SCAN", "before_relaxation": {"source": "a calculated one from the Alexandria database", "space_group": "P-4m2", "cell": {"a": 4.327, "c": 10.685}, "sites": [["Sr", "2g", 0, 0.5, 0.2428], ["Ir", "1a", 0, 0, 0], ["Ir", "1b", 0.5, 0.5, 0], ["Ir", "2g", 0, 0.5, 0.6428], ["In", "1c", 0.5, 0.5, 0.5], ["Ge", "1d", 0, 0, 0.5], ["Ge", "2g", 0, 0.5, 0.8779]]}}, "values": {"formation_energy_eV_per_atom": -0.596, "energy_above_hull_meV_per_atom": 52, "cohesive_energy_eV_per_atom": 5.21, "band_gap_eV": 0.0, "states_at_fermi_level_per_eV_per_atom": 0.4, "unenhanced_sommerfeld_coefficient_mJ_per_K2_per_mol_of_atoms": 0.95, "density_g_per_cm3": 10.88, "volume_Å3_per_atom": 19.49, "magnetic_order": "none", "formation_energy_with_spin_orbit_eV_per_atom": -0.574, "band_gap_with_spin_orbit_eV": 0.0, "states_at_fermi_level_with_spin_orbit_per_eV_per_atom": 0.42, "dimensions_of_bonding": 3, "is_polar": false, "nearest_neighbours_Å": {"Ir–Ge": 2.49, "Ir–In": 2.62, "Sr–Ir": 3.27}, "neighbours": {"Sr": "8 Ir (4 at 3.27 and 4 at 3.35 Å), 6 Ge (4 at 3.30 and 2 at 3.45 Å) and 2 In at 3.45 Å [1 more Ge at 3.86 Å]", "Ir1 and Ir2": "4 Ge at 2.50 Å, 4 Ir at 3.04 Å and 4 Sr at 3.35 Å", "Ir3": "3 Ge (1 at 2.49 and 2 at 2.62 Å), 2 In at 2.62 Å and 4 Sr at 3.27 Å", "In": "4 Ir at 2.62 Å, 4 Ge at 3.04 Å and 4 Sr at 3.45 Å [distorted cuboctahedron]", "Ge1": "4 Ir at 2.62 Å, 4 In at 3.04 Å and 4 Sr at 3.45 Å [distorted cuboctahedron]", "Ge2": "5 Ir (1 at 2.49 and 4 at 2.50 Å) and 4 Sr at 3.30 Å [1 more Sr at 3.86 Å]"}, "shortest_distances_of_other_pairs_Å": {"Ge–Ge": 3.98}, "lowest_mixture_of_other_formulas": [{"formula": "SrIr2Ge2", "space_group": "I4/mmm", "share_of_atoms": 0.75, "formation_energy_eV_per_atom": -0.721, "structure_is_from": "the Materials Project"}, {"formula": "SrIr2In2", "space_group": "I4/mmm", "share_of_atoms": 0.25, "formation_energy_eV_per_atom": -0.427, "structure_is_from": "OQMD"}], "energy_above_that_mixture_meV_per_atom": 52}, "notes_on_the_results": {"notes": ["No lower state came from starting with parallel or opposed spins."]}, "run_times": {"relaxation_and_ground_state": ["The learned potential PET-MAD, first guess at the structure, which DFT may not use (10 atoms): 11 s on 4 vCPUs (AMD EPYC).", "Our DFT code, r²SCAN single point, 8 runs (10 atoms): from 13 s (196 k-points, light settings) to 35 s (192 k-points, spin-polarised, light settings) on 4 vCPUs (AMD EPYC), summing to 3.1 min.", "Our DFT code, r²SCAN single point, 4 runs (20 atoms, spin-polarised, light settings): from 20 s (98 k-points) to 35 s (96 k-points) on 16 vCPUs (AMD EPYC), summing to 1.8 min.", "Our DFT code, r²SCAN relaxation (10 atoms, 196 k-points, 5 steps): 31 s on 4 vCPUs (AMD EPYC).", "Our DFT code, r²SCAN single point with band energies (10 atoms, 256 k-points, bands at 115 k-points): 17 s on 16 vCPUs (AMD EPYC).", "Our DFT code, r²SCAN single point with density of states (10 atoms, 147 k-points, 1,176-point k-mesh for the density of states): 15 s on 16 vCPUs (AMD EPYC).", "Our DFT code, r²SCAN+SOC single point with density of states (10 atoms, 147 k-points, 1,176-point k-mesh for the density of states): 43 s on 16 vCPUs (AMD EPYC).", "Together these used 63 vCPU-minutes."]}}